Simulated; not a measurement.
{"formula": "ZrNiSn", "space_group": "F-43m", "property": "point defect", "of": {"defect": "As on Sn's site"}, "method": {"name": "HSE06 supercell at one k-point, with the atoms held where r²SCAN left them after a search in PBEsol, and corrected for its size", "program": "VASP 6.6.1, with our DFT code for the band gap and the permittivities, and pydefect 0.10.1 for the correction"}, "notes": ["Charges from +1 to −1 were calculated, in a supercell of 48 atoms whose images lie 10.6 Å apart. There, at one mean-value k-point, away from Γ, VASP relaxed ten defect structures with PBEsol, and then, with r²SCAN, the best at each charge that the defect held. A relaxation stops, often at its first step in the second functional, once it is predicted to gain under 4 meV more in the first or 8 meV in the second, and that gain is counted. One that runs out of steps may have up to 50 meV left. The size correction (after Kumagai and Oba) uses a static permittivity of 25.", "Only the nearest neighbours are listed, so longer bonds may be left out.", "A shallow level's depth isn't the hybrid's own, since the model takes its mass and permittivity from the study in r²SCAN.", "The remaining notes are on the crystal's structure and ground state.", "In an intermetallic compound, boride, carbide or silicide of a transition metal, the gap in r²SCAN can be too wide as well as too narrow."], "caution": "Some of these results are doubtful; see the notes after them.", "values": {"host_band_gap_eV": 0.58, "stable_charges": [1, 0], "further_charges_may_be_stable": true, "transition_levels": [{"charges": "+1/0", "above_valence_band_eV": 0.57, "below_conduction_band_eV": 0.01, "kind": "shallow donor"}]}, "structure": {"cell": {"a": 6.114}, "sites": [["Zr", "4a", 0, 0, 0], ["Ni", "4c", 0.25, 0.25, 0.25], ["Sn", "4b", 0.5, 0.5, 0.5]], "relaxed_in": "r²SCAN", "starting_structure": "a calculated one from the Materials Project"}, "ground_state": {"method": "r²SCAN", "program": "our DFT code", "energy_above_hull_meV_per_atom": 0, "magnetic_order": "none"}, "notes_on_the_results": {"notes": ["VASP then ran HSE06 on two of the defect's structures and on the perfect cell, with the atoms held. Those are the states that were stable in r²SCAN or might become so, and the hybrid hasn't tested any other charge. The valence-band top is the perfect cell's highest level, moved by r²SCAN's step from its k-point to the true top, and the gap of 0.6 eV is HSE06's by our DFT code. These values leave out spin–orbit coupling, which hardly changes the ground state's gap.", "As the Fermi level rises through the gap, the defect's charge goes from +1 to 0. (+1/0) is shallow: no deeper state of its electron was found, and a hydrogen-like model with a calculated band mass of 0.59 free-electron masses binds it by roughly 0.013 eV. No negative state was found to be stable in the gap.", "Counting from the valence-band top, the study from r²SCAN's energies, in the same gap, has (+1/0) shallow, about 0.013 eV from the conduction-band bottom by a hydrogen-like model.", "At a charge of +1, it has 4 Ni at 2.56 Å and 6 Zr at 3.03 Å, where Sn had 4 Ni at 2.65 Å and 6 Zr at 3.06 Å.", "In HSE06 some of the charge is in a band at a charge of 0, so that state is left out.", "This method can miss carriers that trap themselves on low-spin Co in its oxides, so it may miss one on Ni here, and a shallow level may in truth be deep. At a charge of −1 the extra electrons spread widely from each of the search's usual starting structures that settled in PBEsol, whose conduction band lies too low. So four distorted starting structures were relaxed again at a k-point where that band lies 0.55 eV higher. None gave a settled structure with those electrons localised in the gap. A DX centre isn't ruled out.", "These further numbers aren't settled. A state at a charge of 0 isn't counted, since some of the charge is in a band. If it is counted, then by HSE06's own states, at +1 and 0, (+1/0) lies 0.08 eV below the conduction-band bottom. The energy of so spread an electron depends on the cell. At its one k-point, the perfect crystal's lowest empty level lies 0.19 eV above the conduction-band bottom, and the electron gains up to 0.14 eV by exchange with itself.", "The remaining notes are on the crystal's structure and ground state.", "Learned potentials relaxed some other structures of this formula and put them higher, and DFT didn't calculate them, so one may still be lower."], "on_the_method": {"known_error": "Twenty donors' levels were 0.13 eV from measured ones on average, but the eight deeper than 0.1 eV were 0.3 off and the worst 1.2."}}, "run_times": {"this_property": ["Our DFT code, r²SCAN single point (3 atoms, 6×6×6 k-mesh): 6 s on 4 vCPUs (Intel Xeon Platinum 8259CL).", "Our DFT code, HSE06 single point with band energies (3 atoms, 7×7×7 k-mesh, bands at 2 k-points): 11 s on 16 vCPUs (AMD EPYC).", "Our DFT code, r²SCAN single point with band energies (3 atoms, 7×7×7 k-mesh, bands at 4 k-points): 3 s on 4 vCPUs (AMD EPYC 9R45).", "Our DFT code, r²SCAN DFPT Γ-point phonons, permittivity and Born charges with their ground state (3 atoms, 7×7×7 k-mesh, further k-points of its own for the field's response): 17 s on 4 vCPUs (Intel Xeon Platinum 8488C).", "pydefect, finite-size charge corrections, 10 runs: 2 to 3 s each on 4 vCPUs (Intel Xeon), summing to 24 s.", "Its runs, timed or not, include those on the perfect crystal, and the semilocal search for the defect's structures."]}}